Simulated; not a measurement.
{"formula": "Li3AlF6", "space_group": "C2/c", "property": "orbital make-up of the electronic states", "method": {"name": "r²SCAN, with Löwdin's projections of the states", "program": "our DFT code", "known_error": "In our tests on 61 crystals, our DFT code and VASP agreed within 0.05 eV on a centre and 1 point on a share nine times in ten, but another choice of orbitals often changes a share by 10 to 60% of itself, and typically moves a centre by 0.1 eV, or by 0.3 for an early metal's d and 0.7 for a metal's p."}, "notes": ["Our DFT code projects the states on free atoms' orbitals, made orthogonal by Löwdin's method, and our own script averages over energy, so counts and shares are approximate.", "A shell's centre is the mean energy of the middle 80% of its filled states, over all its element's atoms, and its marks are the means around their 10% and 90% points. Its count includes its share of the bonds, so a formally empty shell has one too.", "What a shell has below the lowest energy that is counted, as in the 2s bands of N, O and F, is left out, so its count can be short.", "Energies are from the valence-band top, and states are counted down to −12 eV. A shell may have gaps between its marks, so its centre is a mean and needn't be a level. Weight in a distant band can pull a mark far out, and the centre too.", "The shares of the highest filled and the lowest empty state are means over any states that are degenerate with them. Those within 0.3 eV can differ, since a flatter band nearby can outweigh that state.", "The remaining notes are on the crystal's structure and ground state.", "The gap of a halide in r²SCAN is typically 25 to 35% too narrow, by our tests."], "caution": "Some of these results are doubtful; see the notes after them.", "values": {"filled_shells": {"Al 3p": {"electrons_per_atom": 0.5, "centre_eV": -2.98, "lower_mark_eV": -3.4, "upper_mark_eV": -1.9}, "F 2p": {"electrons_per_atom": 5.8, "centre_eV": -1.62, "lower_mark_eV": -3.4, "upper_mark_eV": -0.4}}, "shares_within_0.3_eV_of_the_valence_band_top_percent": {"F 2p": 100}, "shares_within_0.3_eV_of_the_conduction_band_bottom_percent": {"F 2p": 2, "Al 3p": 1, "the rest": 97}, "shares_of_the_highest_filled_state_percent": {"F 2p": 100}, "shares_of_the_lowest_empty_state_percent": {"F 2p": 1, "the rest": 99}}, "structure": {"cell": {"a": 14.094, "b": 8.365, "c": 9.79, "beta": 94.86}, "sites": [["Li", "4e", 0, 0.1885, 0.25], ["Li", "8f", 0.0225, 0.3493, 0.5394], ["Li", "8f", 0.1407, 0.147, 0.7684], ["Li", "8f", 0.168, 0.2911, 0.0529], ["Li", "8f", 0.2022, 0.1409, 0.4322], ["Al", "4a", 0, 0, 0], ["Al", "8f", 0.1627, 0.4975, 0.2966], ["F", "8f", 0.07, 0.0035, 0.1608], ["F", "8f", 0.0717, 0.1592, 0.437], ["F", "8f", 0.0759, 0.1561, 0.9385], ["F", "8f", 0.0809, 0.4928, 0.9295], ["F", "8f", 0.0955, 0.3436, 0.2024], ["F", "8f", 0.1016, 0.3474, 0.6974], ["F", "8f", 0.2303, 0.3444, 0.8868], ["F", "8f", 0.2352, 0.3494, 0.3922], ["F", "8f", 0.2495, 0.4812, 0.1674]], "relaxed_in": "r²SCAN", "starting_structure": "a calculated one from the Materials Project"}, "ground_state": {"method": "r²SCAN", "program": "our DFT code", "energy_above_hull_meV_per_atom": 0, "magnetic_order": "none"}, "notes_on_the_results": {"notes": ["The rest of the states lies in shells that aren't named, such as most elements' outer s, or in no orbital, as between the atoms. At the conduction-band bottom it is so large that the named shells are a poor description. Most metals' empty p shells aren't projected on, so their neighbours' counts and shares take in part of that weight."]}, "run_times": {"this_property": ["Our DFT code, r²SCAN single point with density of states (60 atoms, 48 k-points, 384-point k-mesh for the density of states): 2.1 min on 16 vCPUs (AMD EPYC)."]}}